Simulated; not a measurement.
{"formula": "Ca6SnO8", "space_group": "Fm-3m", "property": "point defect", "of": {"defect": "Ca vacancy"}, "method": {"name": "r²SCAN supercell at one k-point, searched from several starting structures in PBEsol, corrected for its size, and set against HSE06's band edges", "program": "VASP 6.6.1, with our DFT code for the band edges and the permittivity, and pydefect 0.10.1 for the correction", "known_error": "This sort of defect wasn't checked systematically, but donors' levels deeper than 0.1 eV were 0.4 eV from measured ones on average, and anion vacancies' 0.6 eV, and localised holes were up to 0.8 eV too deep; formation energies were 0.5 eV off for Schottky and Frenkel pairs, nearly all in halides, and a like calculation of neutral oxygen vacancies was 0.8 eV off."}, "notes": ["At a charge of 0 or above, the vacancy's holes can bond the anions around it in many ways. So further starting structures brought those anions together, or moved one towards the empty site. The most promising new structures, if any, were also relaxed in r²SCAN, and count where it finds them clearly lower. A still lower one isn't ruled out.", "The remaining notes are on the crystal's structure and ground state.", "The gap in r²SCAN is typically 20 to 30% too narrow, by our tests."], "caution": "Some of these results are doubtful; see the notes after them.", "values": {"host_band_gap_eV": 4.9, "stable_charges": [2, -1, -2], "further_charges_may_be_stable": true, "transition_levels": [{"charges": "+2/-1", "above_valence_band_eV": null, "below_conduction_band_eV": null}, {"charges": "-1/-2", "above_valence_band_eV": 1.79, "below_conduction_band_eV": 3.12, "kind": "hole localised at the defect"}], "formation_energy_with_fermi_level_at_valence_band_top_eV": {"+4": 4.11, "+3": 3.79, "+2": 3.47, "+1": 4.01, "0": 4.96, "-1": 4.97, "-2": 6.76}, "formation_energy_with_fermi_level_in_mid_gap_eV": 1.86, "growth_for_these_energies": {"favours_the_defect": "most", "chemical_potentials_from_elements_at_0_K_eV": {"Ca": -5.34}, "in_equilibrium_with": ["the phases into which the crystal would decompose, in its place", "O₂ gas at 1000 K and 1 bar", "solid CaO from the Materials Project"]}, "opposite_growth": {"chemical_potentials_from_elements_at_0_K_eV": {"Ca": -3.31}, "in_equilibrium_with": ["the phases into which the crystal would decompose, in its place", "elemental Sn", "solid CaO from the Materials Project", "solid Ca₂SnO₄ from the Materials Project"], "adds_to_formation_energy_eV": 2.02}, "unpaired_electrons": {"+2": 0, "-1": 1, "-2": 0}, "capture_of_a_carrier": {"charge_before": -1, "captures": "electron", "zero_phonon_line_eV": 3.12, "relaxation_energy_eV": 0.84, "mean_phonon_energy_meV": 53, "huang_rhys_factor": 15.9, "classical_barrier_to_nonradiative_capture_eV": 1.53, "emission_peak_if_radiative_eV": 2.27, "emission_width_at_300_K_eV": 0.57}}, "structure": {"cell": {"a": 9.521}, "sites": [["Ca", "24d", 0, 0.25, 0.25], ["Sn", "4a", 0, 0, 0], ["O", "8c", 0.25, 0.25, 0.25], ["O", "24e", 0.2208, 0, 0]], "relaxed_in": "r²SCAN", "starting_structure": "a calculated one, made by putting other elements into a structure from the Materials Project or the Crystallography Open Database and relaxing it with the learned potential PET-OMat"}, "ground_state": {"method": "r²SCAN", "program": "our DFT code", "energy_above_hull_meV_per_atom": 14, "magnetic_order": "none"}, "notes_on_the_results": {"notes": ["Charges from +4 to −2 were calculated, in a supercell of 60 atoms whose images lie 9.5 Å apart. There, at one mean-value k-point, away from Γ, VASP relaxed 39 defect structures with PBEsol, and then, with r²SCAN, the best at each charge that the defect held. A relaxation stops, often at its first step in the second functional, once it is predicted to gain under 4 meV more in the first or 8 meV in the second, and that gain is counted. One that runs out of steps may have up to 50 meV left. The size correction (after Kumagai and Oba) uses a static permittivity of 11.1.", "Aligned by the mean electrostatic potential, HSE06's valence-band top lies 0.73 eV below r²SCAN's, and its conduction-band bottom 0.29 eV above r²SCAN's, whose gap is 3.89 eV with the supercell's settings. These values leave out spin–orbit coupling, which hardly changes the ground state's gap. Unless it is said below, a deep level stays put while those edges move, so its depth changes by that edge's shift.", "The level (+2/−1) isn't settled, since if the localised hole comes out too deep, it comes out too near the valence band. The crossing (+2/−2) doesn't depend on that, and lies 0.82 eV above the valence-band top. At the level (−1/−2) the hole is localised on a single O (one with 5 Ca neighbours). Its energy is taken from the orbital that it empties, in the distorted cell with that orbital filled, since r²SCAN would spread it out, and moves with the valence-band top from r²SCAN to HSE06.", "At a charge of −2, its 6 nearest O (at first 2.39 Å away) move about 0.15 Å outwards. At a charge of +2, one O atom nearby moves 1.9 Å towards the site, and then has 2 O at 1.49 Å. At a charge of −1 the defect has the localised hole. 72% of its orbital is on one O, with 10% on another O, 4.5 Å away. The first O's 5 bonds to Ca, of 2.25 to 2.32 Å, lengthen by between 0.04 and 0.09 Å.", "At a charge of 0 it or the atoms near it can rearrange, but the best such structure that was found misses being stable by 0.49 eV where it comes nearest: its 6 nearest O (at first 2.39 Å away) move by up to 0.2 Å outwards and 0.6 Å inwards, and two O have formed a bond of 1.56 Å.", "These energies put the crystal 14 meV per atom above its competing phases of other formulas, which is within the functional's error, so it is taken as level with them, which narrows the chemical potentials' range or fixes them.", "At a charge of −1 the defect can capture an electron from the conduction-band bottom, which frees 3.12 eV. The atoms then move, by 1.3 amu^½ Å in mass-weighted distance, and give 0.84 eV to phonons, so the emission peaks at 2.27 eV. Of that relaxation, 0.41 eV is the correction for the cell's size, mostly for the ions' polarisation beyond it. The motion and its forces are only those within the cell. By the forces that set off that motion, the phonons' mean energy is 53 meV, and so the Huang–Rhys factor is 16. That makes the band 0.50 eV wide at half its height in the cold, and 0.57 eV at 300 K. The two states' parabolas cross 1.5 eV up, which is the classical barrier to capture without light. Any error in HSE06's gap passes into these energies. Stiff modes rule the phonons' mean energy, so the Huang–Rhys factor is a lower bound. In our tests in GaN, this method's emission peaks were 0.15 to 0.9 eV too low.", "By this method a hole also traps itself in the perfect crystal, by 0.58 eV, so no more than the rest of its depth binds it to the defect.", "These numbers aren't settled, and are only for information. Counted from the valence-band top, the runs put the level (+2/−1) at 0.50 eV.", "O₂ is taken as no richer than at 1000 K and 1 bar, and all else is at 0 K. With the Fermi level less than 1.52 eV below the conduction-band bottom its energy is below zero, so it would form until it had pushed the Fermi level back.", "The size correction reaches 2.0 eV, so the energy at a charge of +4 is less sure. Only the nearest neighbours are listed, so longer bonds may be left out. HSE06 often makes so wide a gap too narrow, by a few tenths of an eV or, in the widest, by over 2 eV, so levels may lie further from one edge or both than is given, and one just inside the true gap may be missed. The edges' error also passes into the formation energies of charged states, and of those with a shallow or localised carrier."]}, "run_times": {"this_property": ["Our DFT code, r²SCAN single point (15 atoms, 4×4×4 k-mesh): 5 s on 4 vCPUs (Intel Xeon).", "Our DFT code, HSE06 single point with band energies (15 atoms, 3×3×3 k-mesh, bands at 1 k-point): 18 s on 16 vCPUs (AMD EPYC).", "Our DFT code, r²SCAN single point with band energies (15 atoms, 5×5×5 k-mesh, bands at 4 k-points): 10 s on 4 vCPUs (AMD EPYC).", "Our DFT code, r²SCAN DFPT Γ-point phonons, permittivity and Born charges with their ground state (15 atoms, 4×4×4 k-mesh, further k-points of its own for the field's response): 35 s on 16 vCPUs (Intel Xeon).", "pydefect, finite-size charge corrections, 46 runs: 2 to 6 s each on 4 vCPUs (AMD EPYC), summing to 2.2 min.", "Its runs, timed or not, include those on the perfect crystal, and any on an element, but not those behind its hull of competing phases."]}}